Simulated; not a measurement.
{"formula": "TlLuSe2", "space_group": "R-3m", "property": "effective masses", "method": {"name": "r²SCAN+rVV10 without spin–orbit coupling or phonons, as the bare bands' conductivity masses, averaged over each edge's carriers at 300 K", "program": "The DFT code and BoltzTraP2 26.3.1", "known_error": "Without spin–orbit coupling, masses in compounds of Tl, Pb, Bi, Po or At can be far off, and in our tests on two lead chalcogenides were about four times the measured ones or more."}, "notes": ["A carrier's mass is the harmonic mean over directions.", "The distance to the next band is the least at one k-point, among the states within 0.1 eV of the edge.", "Spin–orbit coupling on its heavy atoms can change the masses markedly.", "Coordinates of k are in the reciprocal axes of the conventional cell.", "The remaining notes are on the crystal's structure and ground state.", "The gap in r²SCAN+rVV10 is typically 20 to 30% too narrow, by our tests.", "With spin–orbit coupling a gap in r²SCAN+rVV10 is usually too narrow, so it needn't be nearer the real one than the gap without."], "structure": {"cell": {"a": 4.051, "c": 23.132}, "sites": [["Tl", "3a", 0, 0, 0], ["Lu", "3b", 0, 0, 0.5], ["Se", "6c", 0, 0, 0.234]], "relaxed_in": "r²SCAN+rVV10", "starting_structure": "a calculated one from the Materials Project"}, "values": {"electron_mass_mₑ": 0.82, "electron_masses_by_direction_mₑ": {"in the ab plane": 1.1, "along c": 0.57}, "electron_density_of_states_mass_mₑ": 2.3, "effective_density_of_conduction_states_at_300_K_per_cm3": 8.6e+19, "conduction_bottom_at": "zone-boundary point k = (0, 0.5, 1)", "distance_to_the_next_conduction_band_eV": 0.25, "hole_mass_mₑ": 0.27, "hole_masses_by_direction_mₑ": {"in the ab plane": 0.48, "along c": 0.15}, "hole_density_of_states_mass_mₑ": 0.31, "effective_density_of_valence_states_at_300_K_per_cm3": 4.4e+18, "valence_top_at": "zone-boundary point k = (0, 0, 1.5)", "distance_to_the_next_valence_band_eV": 0.95}, "ground_state": {"method": "r²SCAN+rVV10", "program": "dft", "energy_above_hull_meV_per_atom": 0, "magnetic_order": "none"}, "run_times": {"this_property": ["r²SCAN+rVV10 single point with band energies, 6 runs (4 atoms, 100 k-points): from 8 s (bands at 58 k-points) to 16 s (bands at 320 k-points) on 4 vCPUs (AMD EPYC), summing to 66 s.", "BoltzTraP2, band interpolation and Boltzmann transport (4 atoms, 3 bands, 576 irreducible k-points): 36 s on 4 vCPUs (AMD EPYC).", "Together these used 6.8 vCPU-minutes."]}}